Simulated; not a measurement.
{"material": "amorphous SiO₂/largely crystalline HfO₂ with an oxide layer of 50% Mg and 50% Zr", "family": "dipole layers between amorphous silica and largely crystalline hafnia", "design": {"dopant": "Zr", "codopant": "Mg", "share": 50}, "added_cations_1e14_per_cm2": {"Mg": 3.63, "Zr": 3.63}, "method": "Learned potentials made this structure. NEP89 quenched the two films, and PET-MAD relaxed them, and then, with every mass set to 25 u, melted the middle of the stack at 5000 K, held it at 3200 K for 4.5 ps, cooled it to 1400 K in 9 ps and then to 100 K, and relaxed it. r²SCAN at 500 eV (PAW, Γ point, dipole correction) then relaxed it for up to 12 steps, towards 0.12 eV/Å. Atoms tagged 0 stayed where the potentials put them, and those tagged 2 moved as one body. The undoped stacks' and crystalline oxides' values were calculated beforehand in the DFT code, with the same PAW files. A threshold shift is the vacuum step of a blank, which is the same stack with a layer of HfO₂, less this stack's.", "check_against_measurements": "This method missed its check: for six elements, differences between mean shifts were 0.32 V off, where 0.25 was allowed and predicting no change gives 0.44. That supports a large change's direction, and not its size. The other quantities are unchecked. No measured shift was compared for Zr.", "limits": "There is no silicon channel, gate metal or fixed charge, and the layer was put at the interface by hand. The potentials have no explicit long-range electrostatics. PET-MAD's energies favour large dipoles more than r²SCAN's do, so it probably exaggerates differences between layers. The slab's free faces can set its gap. The melt's height is fixed by an assumed volume for each oxide, which the added thickness mostly repeats.", "note": "This is one small glass. Its step scatters from glass to glass by 0.6 to 1.2 V, depending on the layer, so only the mean of many is a prediction. A state's shares are as the DFT code divides it among the atoms, and another division would give other shares.", "zero_of_the_shifts": "The blank only adds HfO₂ to HfO₂, which should shift nothing, yet its vacuum step lies 0.26 ± 0.05 V from that of the stack with no layer, for an unknown cause. So the zero of these shifts is unsure by about that much, and those from the blank were mostly more negative than the measured ones. This layer's mean shift is negative from the blank and positive from the stack with no layer, so the calculation doesn't show which way it moves a threshold.", "threshold_shift_of_all_cells_V": {"mean": -0.186, "standard_error": 0.068, "cells": 127, "mean_from_the_stack_with_no_layer": 0.075}, "r2SCAN": {"vacuum_step_hafnia_less_silica_eV": -0.685, "slab_gap_eV": 4.532, "highest_filled_state_shares": {"Si": 0.0, "O": 0.95, "Hf": 0.03, "Mg": 0.0, "Zr": 0.01}, "lowest_empty_state_shares": {"Si": 0.01, "O": 0.42, "Hf": 0.41, "Mg": 0.01, "Zr": 0.14}, "threshold_shift_V": -1.336, "largest_force_left_eV_per_angstrom": 0.098, "dopants": {"Mg": {"effective_coordination_number": 3.99, "oxygen_bond_angstrom": 2.011, "share_of_its_oxygens_on_Si": 0.38, "share_of_its_oxygens_on_Hf": 0.38}, "Zr": {"effective_coordination_number": 5.19, "oxygen_bond_angstrom": 2.081, "share_of_its_oxygens_on_Si": 0.11, "share_of_its_oxygens_on_Hf": 0.68}}, "Si_O_Si_bridges": 45, "oxygens_on_one_Si": 6, "O_O_bonds": 0}, "structure_from_the_learned_potentials": {"cell_angstrom": [10.5, 10.5, 28.0], "elements": "Si O O Si O O Si O O O O O O O O O O O Si Si O Si O O O O Si Si O O Si O O Si Si O Si O Si Si O O O O Si Si O O O O O O O Si Si O O O Si Si Si O O Si O O O Si O O O Si O Hf Hf O Hf O O O Hf O O Hf O O O O O O Hf Hf Hf O O O O Hf O Hf Hf O O Hf Hf O O Hf O Hf Hf O Hf O Hf O Hf O O O O O Hf O O Hf O O O Hf O O O O O O O O O O O Hf O Hf O Mg Mg Zr O O O Zr O O Mg Mg Zr O O O O O Zr O", "tags": "11011001011100100110111101100100010001010000011110010010001101101000101011122212211221222112121122221112122112222112111122112212112121122122111211111111111111111111", "positions_angstrom": [[5.24, 9.686, 10.776], [3.683, 6.595, 9.702], [6.627, 9.704, 5.216], [9.82, 1.531, 11.695], [8.66, 6.206, 11.505], [6.718, 4.893, 7.41], [4.509, 2.993, 8.123], [5.891, 2.905, 8.945], [7.6, 8.615, 7.508], [10.482, 0.198, 12.31], [4.795, 8.319, 11.543], [7.051, 7.907, 14.758], [5.556, 5.339, 5.073], [1.045, 4.351, 5.733], [4.029, 9.95, 9.745], [8.348, 3.036, 8.073], [1.243, 9.675, 5.347], [7.473, 4.533, 10.051], [1.201, 3.809, 12.22], [0.204, 8.68, 6.123], [3.561, 6.258, 12.455], [6.934, 0.856, 12.659], [2.256, 9.25, 12.766], [0.572, 5.405, 12.107], [4.457, 6.346, 7.192], [6.534, 9.515, 9.833], [4.4, 6.757, 11.177], [7.862, 9.688, 6.293], [9.864, 2.401, 6.036], [10.058, 4.51, 9.876], [4.021, 10.445, 8.232], [7.293, 3.114, 5.625], [2.915, 6.08, 5.099], [0.476, 3.19, 9.623], [3.371, 5.82, 8.255], [4.822, 3.277, 6.543], [7.117, 3.914, 8.653], [9.035, 9.057, 9.656], [1.555, 5.878, 5.989], [7.281, 5.991, 10.656], [3.652, 4.265, 8.672], [3.831, 10.454, 5.112], [1.917, 5.953, 7.57], [3.85, 1.557, 8.322], [6.113, 4.17, 6.071], [0.837, 9.305, 12.089], [7.256, 7.059, 9.467], [2.365, 3.747, 13.306], [5.631, 0.391, 11.761], [1.891, 1.73, 5.965], [5.171, 9.845, 7.251], [10.216, 1.839, 10.128], [8.015, 0.734, 6.781], [0.844, 2.901, 6.47], [10.118, 5.836, 10.8], [9.223, 9.119, 5.615], [2.683, 10.059, 7.397], [0.941, 3.118, 8.083], [0.046, 8.564, 9.327], [7.602, 8.586, 9.104], [2.395, 0.167, 5.91], [1.701, 3.439, 10.698], [8.206, 1.405, 11.8], [8.362, 2.306, 6.602], [1.001, 9.24, 10.426], [4.749, 7.971, 5.193], [0.517, 7.113, 5.732], [4.431, 6.442, 5.578], [0.088, 6.972, 9.75], [0.293, 8.938, 7.73], [10.443, 2.806, 12.536], [5.069, 9.499, 5.652], [10.364, 7.514, 19.227], [6.408, 2.368, 18.789], [9.048, 0.382, 17.459], [3.715, 9.231, 21.108], [4.832, 7.483, 21.397], [6.197, 0.48, 22.869], [7.189, 3.05, 16.843], [3.714, 5.737, 21.108], [4.83, 0.482, 21.394], [4.99, 5.808, 17.22], [9.928, 2.255, 17.324], [7.496, 9.226, 22.498], [3.715, 2.234, 21.106], [7.955, 0.671, 15.809], [8.965, 5.729, 21.109], [6.242, 2.226, 20.911], [8.64, 0.476, 22.919], [4.518, 7.285, 15.066], [9.144, 7.487, 17.472], [2.247, 9.23, 22.502], [1.185, 5.719, 18.808], [3.391, 3.984, 22.921], [6.027, 4.676, 14.372], [7.646, 5.83, 17.018], [8.64, 3.974, 22.918], [4.83, 3.985, 21.394], [8.645, 7.478, 22.925], [7.492, 2.225, 22.495], [3.949, 0.302, 17.446], [7.689, 7.423, 19.001], [2.374, 5.493, 17.062], [2.244, 2.232, 22.497], [6.598, 9.786, 15.514], [0.948, 3.982, 22.87], [8.967, 9.226, 21.108], [1.277, 9.253, 18.735], [6.4, 2.035, 13.614], [10.084, 7.478, 21.4], [10.08, 3.977, 21.395], [0.996, 9.221, 20.917], [7.495, 5.727, 22.498], [10.356, 0.484, 19.234], [6.428, 9.104, 18.835], [3.396, 7.484, 22.927], [1.085, 2.239, 18.726], [5.178, 7.496, 19.307], [5.223, 9.149, 17.162], [5.07, 0.341, 19.194], [6.243, 9.224, 20.913], [6.203, 7.478, 22.871], [3.658, 3.984, 17.602], [5.072, 4.061, 19.226], [6.198, 3.981, 22.869], [2.244, 5.733, 22.5], [2.366, 0.556, 18.799], [0.992, 2.226, 20.913], [10.29, 3.94, 19.232], [8.947, 4.063, 17.585], [6.243, 5.728, 20.912], [10.315, 9.258, 17.309], [0.993, 5.726, 20.915], [3.96, 3.686, 15.452], [10.171, 5.699, 17.439], [3.391, 0.484, 22.919], [8.964, 2.225, 21.105], [7.368, 10.026, 13.498], [0.953, 7.477, 22.876], [0.949, 0.482, 22.87], [7.632, 4.057, 19.094], [6.369, 5.835, 18.823], [2.02, 7.245, 15.052], [10.081, 0.476, 21.395], [2.607, 9.299, 17.009], [1.848, 3.5, 15.261], [4.078, 4.72, 13.653], [3.268, 7.344, 16.722], [9.511, 7.422, 15.342], [7.55, 0.649, 18.754], [10.34, 8.135, 12.751], [6.222, 6.252, 15.485], [4.854, 2.244, 17.466], [2.32, 3.96, 19.127], [3.294, 7.913, 13.595], [8.681, 8.518, 13.765], [5.776, 2.639, 15.39], [2.182, 2.539, 17.0], [5.844, 5.99, 11.372], [5.025, 0.627, 15.558], [2.328, 7.442, 18.692], [7.752, 9.081, 17.17], [0.38, 6.455, 14.308], [0.31, 4.661, 14.948]]}, "structure_after_r2SCAN": {"cell_angstrom": [10.5, 10.5, 28.0], "elements": "Si O O Si O O Si O O O O O O O O O O O Si Si O Si O O O O Si Si O O Si O O Si Si O Si O Si Si O O O O Si Si O O O O O O O Si Si O O O Si Si Si O O Si O O O Si O O O Si O Hf Hf O Hf O O O Hf O O Hf O O O O O O Hf Hf Hf O O O O Hf O Hf Hf O O Hf Hf O O Hf O Hf Hf O Hf O Hf O Hf O O O O O Hf O O Hf O O O Hf O O O O O O O O O O O Hf O Hf O Mg Mg Zr O O O Zr O O Mg Mg Zr O O O O O Zr O", "tags": "11011001011100100110111101100100010001010000011110010010001101101000101011122212211221222112121122221112122112222112111122112212112121122122111211111111111111111111", "positions_angstrom": [[5.251, 9.789, 10.748], [3.679, 6.644, 9.678], [6.627, 9.704, 5.216], [9.763, 1.682, 11.626], [8.64, 6.278, 11.45], [6.718, 4.893, 7.41], [4.509, 2.993, 8.123], [5.893, 2.902, 8.938], [7.6, 8.615, 7.508], [10.328, 0.304, 12.262], [4.848, 8.413, 11.534], [7.139, 8.29, 14.542], [5.556, 5.339, 5.073], [1.045, 4.351, 5.733], [4.015, 9.936, 9.73], [8.348, 3.036, 8.073], [1.243, 9.675, 5.347], [7.44, 4.571, 10.042], [1.181, 3.934, 12.152], [0.204, 8.68, 6.123], [3.518, 6.451, 12.427], [6.862, 1.193, 12.491], [2.263, 9.558, 12.623], [0.571, 5.516, 12.047], [4.457, 6.346, 7.192], [6.55, 9.615, 9.814], [4.392, 6.86, 11.145], [7.862, 9.688, 6.293], [9.864, 2.401, 6.036], [10.034, 4.602, 9.814], [4.021, 10.445, 8.232], [7.293, 3.114, 5.625], [2.915, 6.08, 5.099], [0.458, 3.276, 9.594], [3.371, 5.82, 8.255], [4.822, 3.277, 6.543], [7.117, 3.914, 8.653], [9.012, 9.068, 9.658], [1.555, 5.878, 5.989], [7.244, 6.027, 10.648], [3.652, 4.265, 8.672], [3.831, 10.454, 5.112], [1.917, 5.953, 7.57], [3.85, 1.557, 8.322], [6.113, 4.17, 6.071], [0.832, 9.502, 11.984], [7.168, 7.117, 9.477], [2.391, 3.845, 13.171], [5.577, 0.566, 11.659], [1.891, 1.73, 5.965], [5.171, 9.845, 7.251], [10.224, 1.916, 10.081], [8.015, 0.734, 6.781], [0.844, 2.901, 6.47], [10.103, 5.92, 10.763], [9.223, 9.119, 5.615], [2.683, 10.059, 7.397], [0.941, 3.118, 8.083], [0.034, 8.63, 9.316], [7.575, 8.624, 9.104], [2.395, 0.167, 5.91], [1.682, 3.554, 10.64], [8.146, 1.671, 11.608], [8.362, 2.306, 6.602], [0.977, 9.427, 10.334], [4.749, 7.971, 5.193], [0.517, 7.113, 5.732], [4.431, 6.442, 5.578], [0.136, 7.058, 9.753], [0.293, 8.938, 7.73], [10.413, 2.935, 12.477], [5.069, 9.499, 5.652], [10.307, 8.105, 18.966], [6.465, 2.976, 18.574], [8.922, 0.976, 17.185], [3.66, 9.792, 20.848], [4.778, 8.044, 21.137], [6.143, 1.041, 22.61], [7.264, 3.661, 16.636], [3.659, 6.298, 20.849], [4.775, 1.043, 21.134], [5.036, 6.325, 16.964], [9.934, 2.784, 17.017], [7.441, 9.786, 22.238], [3.66, 2.795, 20.847], [7.482, 1.32, 15.677], [8.911, 6.29, 20.849], [6.187, 2.787, 20.651], [8.585, 1.037, 22.66], [4.641, 8.031, 14.928], [9.105, 8.056, 17.235], [2.192, 9.791, 22.242], [1.21, 6.254, 18.559], [3.336, 4.545, 22.661], [6.047, 5.052, 14.192], [7.681, 6.39, 16.761], [8.585, 4.535, 22.659], [4.775, 4.546, 21.135], [8.59, 8.039, 22.666], [7.438, 2.786, 22.236], [3.804, 0.933, 17.233], [7.636, 8.011, 18.744], [2.482, 6.06, 16.92], [2.19, 2.793, 22.237], [6.39, 10.152, 15.294], [0.894, 4.544, 22.611], [8.912, 9.786, 20.848], [1.183, 9.8, 18.479], [6.294, 2.444, 13.313], [10.029, 8.039, 21.14], [10.025, 4.538, 21.136], [0.941, 9.782, 20.658], [7.44, 6.288, 22.238], [10.244, 1.051, 18.963], [6.331, 9.686, 18.589], [3.342, 8.046, 22.668], [1.054, 2.734, 18.494], [5.12, 8.035, 19.04], [5.094, 9.682, 16.972], [4.982, 0.87, 18.959], [6.188, 9.785, 20.654], [6.148, 8.039, 22.611], [3.712, 4.495, 17.348], [5.065, 4.611, 18.968], [6.144, 4.542, 22.609], [2.19, 6.294, 22.241], [2.287, 1.053, 18.685], [0.937, 2.787, 20.653], [10.276, 4.478, 18.962], [8.992, 4.637, 17.318], [6.188, 6.289, 20.653], [10.202, 9.873, 17.032], [0.938, 6.287, 20.655], [3.978, 4.104, 15.289], [10.211, 6.289, 17.199], [3.336, 1.045, 22.66], [8.91, 2.786, 20.845], [7.381, 10.453, 13.402], [0.898, 8.038, 22.616], [0.894, 1.043, 22.61], [7.657, 4.66, 18.862], [6.382, 6.403, 18.576], [2.105, 7.642, 14.901], [10.026, 1.038, 21.136], [2.516, 9.869, 16.788], [1.917, 3.708, 15.084], [4.136, 4.827, 13.438], [3.336, 7.958, 16.58], [9.61, 7.89, 15.166], [7.512, 1.204, 18.555], [10.403, 8.278, 12.608], [6.221, 6.681, 15.243], [4.978, 2.746, 17.23], [2.29, 4.43, 18.817], [3.363, 8.248, 13.434], [8.761, 8.934, 13.62], [5.92, 2.955, 15.22], [2.337, 2.793, 16.82], [5.794, 6.024, 11.352], [4.857, 1.076, 15.294], [2.274, 8.022, 18.48], [7.671, 9.647, 16.88], [0.462, 6.797, 14.255], [0.417, 4.972, 14.886]]}, "run_times": ["melt and quench of 2 cells with the learned potential PET-MAD, 64 runs (164 atoms): 2,145 to 4,724 s each on 4 vCPUs (AMD EPYC, Intel Xeon).", "r²SCAN relaxation, 127 runs (164 atoms): 98 to 1,416 s each on 16 vCPUs (AMD EPYC, Intel Xeon).", "HSE06 single point, 4 runs (164 atoms): 370 to 740 s each on 16 vCPUs (AMD EPYC, Intel Xeon)."]}